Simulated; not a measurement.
{"formula": "KNa2CuO2", "space_group": "I4mm", "property": "effective masses", "method": {"name": "r²SCAN without spin–orbit coupling or phonons, as the bare bands' conductivity masses, averaged over each edge's carriers at 300 K", "program": "The DFT code and BoltzTraP2 26.3.1", "known_error": "We have no test on bands as narrow as its holes', whose masses depend strongly on the functional, and whose real carriers often hop as small polarons, while in our tests the electrons' masses of 12 semiconductors were 8% off HSE06's."}, "notes": ["A carrier's mass is the harmonic mean over directions.", "The distance to the next band is the least at one k-point, among the states within 0.1 eV of the edge.", "Coordinates of k are in the reciprocal axes of the conventional cell.", "The remaining notes are on the crystal's structure and ground state.", "A real form can lie above another if it is made at high pressure or temperature. DFT can also misrank two forms, as r²SCAN puts rutile above anatase, and hcp Co above bcc.", "r²SCAN binds monovalent Cu in oxides too weakly against divalent Cu and the metal, by about 0.1 eV for each Cu atom in our test against measurement. So it makes Cu₂O unstable against CuO and Cu, though the real one is stable.", "r²SCAN puts Cu's and Ag's filled d levels too high, so such a compound's gap is typically 0.8 to 1.5 eV too narrow, and can close."], "caution": "The crystal's structure or ground state is in some doubt; see the notes after the results.", "structure": {"cell": {"a": 4.355, "c": 10.601}, "sites": [["K", "2a", 0, 0, 0], ["Na", "4b", 0, 0.5, 0.2035], ["Cu", "2a", 0, 0, 0.4288], ["O", "2a", 0, 0, 0.2606], ["O", "2a", 0, 0, 0.5978]], "relaxed_in": "r²SCAN", "starting_structure": "a calculated one from the Materials Project"}, "values": {"electron_mass_mₑ": 0.79, "electron_masses_by_direction_mₑ": {"in the ab plane": 1.1, "along c": 0.52}, "electron_density_of_states_mass_mₑ": 0.83, "effective_density_of_conduction_states_at_300_K_per_cm3": 1.9e+19, "conduction_bottom_at": "Γ", "distance_to_the_next_conduction_band_eV": 2.66, "hole_mass_mₑ": 4.0, "hole_masses_by_direction_mₑ": {"in the ab plane": 9.8, "along c": 1.8}, "hole_density_of_states_mass_mₑ": 11, "effective_density_of_valence_states_at_300_K_per_cm3": 9.7e+20, "valence_top_at": "zone-boundary point k = (0, 0, 1)", "distance_to_the_next_valence_band_eV": 0.0}, "ground_state": {"method": "r²SCAN", "program": "dft", "energy_above_hull_meV_per_atom": 7, "magnetic_order": "none"}, "notes_on_the_results": {"notes": ["Two bands meet at the valence top.", "The remaining notes are on the crystal's structure and ground state.", "The crystal lies 7 meV per atom above another structure of this formula, one from Alexandria in space group Pnnm."]}, "run_times": {"this_property": ["r²SCAN single point with band energies, 5 runs (6 atoms, 128 k-points): from 8 s (bands at 60 k-points) to 21 s (bands at 320 k-points) on 4 vCPUs (AMD EPYC), summing to 71 s.", "BoltzTraP2, band interpolation and Boltzmann transport (6 atoms, 3 bands, 440 irreducible k-points): 8 s on 4 vCPUs (AMD EPYC).", "Together these used 5.3 vCPU-minutes."]}}